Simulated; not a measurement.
{"formula": "MgMn3Br8", "space_group": "R-3m", "property": "refractive index and optical absorption", "method": {"name": "r²SCAN+U+rVV10 by independent particles, moved to HSE06's gap, without excitons, local fields, phonons or spin–orbit coupling", "program": "dft", "known_error": "We have no test on magnets, and in our tests on 54 other crystals with direct gaps over 1.2 eV, it missed the refractive index measured below the gap by 3% on average."}, "notes": ["In a magnet one shift for all transitions is crude, and those within an ion's own shell, which colour many such crystals, are missing. Local fields would lower the index and the absorption most for light polarised perpendicular to its layers. In our tests on four layered semiconductors, that index less the one within the layers was 0.2 to 0.6 too high, so a large birefringence may be half the real one, and a small one many times too small or of the wrong sign.", "The onsets share the error of HSE06's gap. We have no test on such salts of divalent manganese, and in our tests on ten ionic halides without moments, to which it gave 4 to 6 eV, HSE06 was 1.1 to 2.6 eV narrower than the measured band gap.", "The remaining notes are on the crystal's structure and ground state.", "In our tests on five chlorides and bromides, the gap in r²SCAN with a U was up to 1.5 eV too narrow.", "r²SCAN+U+rVV10 can choose the wrong magnetic order, or give one to a crystal that really has none."], "values": {"refractive_index_at_long_wavelengths": 1.92, "electronic_permittivity": 3.68, "refractive_index_at_589_nm": 1.96, "refractive_index_at_589_nm_by_polarisation": {"across c": 1.98, "along c": 1.93}, "birefringence_at_long_wavelengths": 0.04, "birefringence_at_589_nm": 0.045, "abbe_number": 32, "onset_of_direct_absorption_at_1_per_μm_eV": 5.13, "onset_above_band_gap_eV": 0.84, "onset_of_direct_absorption_at_10_per_μm_eV": 5.64, "direct_absorption_at_589_nm_per_μm": 0, "efficiency_of_an_ideal_solar_cell_0.5_μm_thick_by_direct_absorption_percent": 0.0}, "structure": {"cell": {"a": 7.707, "c": 18.805}, "sites": [["Mg", "3a", 0, 0, 0], ["Mn", "9e", 0.5, 0, 0], ["Br", "6c", 0, 0, 0.2526], ["Br", "18h", 0.1655, 0.8345, 0.0803]], "relaxed_in": "r²SCAN+U+rVV10 (U = 1.7 eV on Mn)", "starting_structure": "a calculated one from the Alexandria database"}, "ground_state": {"method": "r²SCAN+U+rVV10", "program": "dft", "energy_above_hull_meV_per_atom": 0, "magnetic_order": "antiferromagnetic"}, "notes_on_the_results": {"notes": ["Every transition is moved up by 0.62 eV, which makes the least direct gap 4.29 eV, as in HSE06. That is also its band gap.", "The transition across r²SCAN+U+rVV10's least direct gap is forbidden or nearly so: its Kane energy 2|p|²/m is under 0.01 eV. The first transition at that point whose mean Kane energy is 1 eV or more lies 1.30 eV higher.", "Direct absorption that is under 1 per μm, but can still matter in a thick piece, begins at the least direct gap of 4.29 eV.", "Some polarisation reaches 1 per μm at 4.90 eV, and at 5.15 eV all of them do, a spread of 0.25 eV. By axis, it is first reached at 5.15 eV across c and 4.90 eV along c.", "Up to 11 eV, the mean ε₂, smoothed by 0.1 eV, has peaks of 5.8 at 7.6 eV, 5.4 at 9.5 eV and 5.4 at 10.5 eV."]}, "run_times": {"this_property": ["HSE06 single point with band energies (24 atoms, 16 k-points, bands at 2 k-points, spin-polarised): 1.9 min on 16 vCPUs (Intel Xeon).", "r²SCAN+U+rVV10 single point with independent-particle optics (24 atoms, 64 k-points, 257 bands, k·p interpolation between the k-points, spin-polarised): 2.3 min on 16 vCPUs (Intel Xeon).", "r²SCAN+U+rVV10 single point with independent-particle optics (24 atoms, 64 k-points, 1 k-point for the optics, 87 empty bands, spin-polarised): 43 s on 16 vCPUs (AMD EPYC).", "Together these used 79 vCPU-minutes."]}}